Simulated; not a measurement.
{"formula": "Ba4Fe2PtO10", "space_group": "Cmce", "property": "magnetocrystalline anisotropy and orbital moments", "method": {"name": "r²SCAN with spin–orbit coupling, in the projected form, by second variation, without the spins' canting", "program": "dft", "known_error": "Our tests hardly cover such a crystal, and so don't give its error. r²SCAN has no unique form for spins that can tilt. On 60 random magnets with small cells, in the DFT code but with older PAW data and coarser k-meshes, the spin–orbit part in its multicollinear form, which we trust less, differed from the projected form's by a median of 21%, and had the other sign for 6."}, "notes": ["These values belong to the calculated collinear order, which may well not be the real one, and another order would have others.", "The anisotropy field is 2K/M, the magnetic hardness is √(K/μ₀M²), and the bound on the energy product is for a coercivity as large as that field.", "With so heavy an element, second variation can be a third off a self-consistent result.", "None of the insulators with first-row d³ or high-spin d⁵ ions that we set against measurement had a measured anisotropy over 0.3 meV per magnetic atom. Where the calculated one was larger, PBE and r²SCAN have differed by as much as a factor of two or three.", "The anisotropy is for 0 K, and includes the dipolar energy. We haven't tested the orbital moments against measurements.", "An element's sites are numbered as they come in the structure.", "The remaining notes are on the crystal's structure and ground state.", "In our tests on oxides, the gap in r²SCAN with a U missed measured ones by 0.5 eV on average, and was about as often too wide as too narrow.", "r²SCAN+U can choose the wrong magnetic order, or give one to a crystal that really has none."], "caution": "Some of these results are doubtful; see the notes after them.", "structure": {"cell": {"a": 5.764, "b": 13.171, "c": 13.132}, "sites": [["Ba", "8f", 0, 0.0313, 0.3601], ["Ba", "8f", 0, 0.2389, 0.1116], ["Fe", "8f", 0, 0.1331, 0.8443], ["Pt", "4a", 0, 0, 0], ["O", "8e", 0.25, 0.3759, 0.25], ["O", "8f", 0, 0.0267, 0.151], ["O", "8f", 0, 0.2296, 0.3443], ["O", "16g", 0.2266, 0.1103, 0.9632]], "relaxed_in": "r²SCAN+U (U = 2.5 eV on Fe)", "starting_structure": "a guess, made by putting other elements into another crystal's structure, and relaxing or resizing it with learned potentials"}, "values": {"anisotropy_constant_MJ_per_m3": 0.4, "anisotropy_energy_meV_per_magnetic_atom": 0.31, "easy_axis": "a", "direction_is_clear_of_the_known_error": null, "anisotropy_field_T": 2.7, "magnetic_hardness_parameter": 1.89, "bound_on_the_energy_product_kJ_per_m3": 28, "spin_magnetisation_T": 0.37, "orbital_moments_μB": {"spins along a": {"Fe": 0.003, "Pt": -0.006, "O3": 0.005}, "spins along c": {"Fe": 0.007, "Pt": 0.0, "O3": 0.004}}}, "ground_state": {"method": "r²SCAN+U", "program": "dft", "energy_above_hull_meV_per_atom": 0, "magnetic_order": "ferromagnetic", "kind_of_order_is_decided_in_this_method": false}, "notes_on_the_results": {"notes": ["These values may be far off, even in sign, since it is an insulator whose Fe has 4 of one spin's d orbitals, and none of the other's, over 80% full.", "Spin–orbit coupling is added to the collinear state by second variation. In r²SCAN the spin moments within atomic spheres are Fe 3.11, O1 0.10, O3 0.18, O4 0.09 μB. This calculation leaves out the U, so its moments and gap differ from the ground state's. Without spin–orbit coupling, and on a rough k-mesh, the gap is about 0.4 eV.", "The easiest direction comes out as a. Spins along c cost 0.308 meV per magnetic atom more, and along b, the hardest, 0.310. The barrier between the first two is K = 0.396 MJ/m³. In our tests on insulators semilocal functionals have missed by as much as this K, so which direction is easiest is in some doubt.", "In meV per magnetic atom, the energy along c less that along a is made of +0.300 from spin–orbit coupling in second variation and +0.008 from the dipolar fields between the atoms (without a sample's shape). Half the change in each element's spin–orbit energy is Ba −0.002, Fe +0.097, Pt +0.223, O −0.014. That splits what two elements cause together equally between them, and would add up to the first part if second order were exact.", "Orbital moments are means over a site's atoms, projected on orthogonalised (Löwdin) atomic orbitals, in second variation, and positive where parallel to the atom's spin.", "The dipolar part is summed over the spin density of the run without spin–orbit coupling. It leaves out each atom's field on itself, taking an atom to be all the points that lie nearest to it. With touching spheres as the atoms, it would be +0.006 meV per magnetic atom, in place of +0.008.", "In its projected form, r²SCAN sees the spin density only along the direction that is being tested, so a tilt of the spins away from that direction has no exchange field. Symmetry lets the spins cant when they lie along some of these directions. The projected form leaves out the energy of that canting, which can exceed the whole anisotropy, and reverse its sign. Second variation in the multicollinear form, which includes canting but can also give an ion a false anisotropy, above all one of spin ½, would make the whole energy along c less that along a +0.011 meV per magnetic atom, in place of +0.308.", "The finest k-mesh has 240 points, with a smearing of 0.05 eV. The directions are compared by their free energies at that smearing. The PAW data and the cutoff, of 627 eV, are the defaults of the DFT code.", "The remaining notes are on the crystal's structure and ground state.", "The magnetic order is undecided, since the lowest states are too close to rank with confidence.", "The gap depends on the order: in r²SCAN+U and on the same k-points, another state, with opposed spins and no net moment, has a gap that is 0.07 eV wider."]}, "run_times": {"this_property": ["r²SCAN single point (34 atoms, 30 k-points, spin-polarised): 28 s on 8 vCPUs (Intel Xeon).", "NumPy and SciPy, dipolar sum over the spin density: 28 s on 8 vCPUs (Intel Xeon).", "r²SCAN single point with force-theorem magnetic anisotropy, continued from the converged state, 3 runs (34 atoms, 30 k-points, spin-polarised): from 69 s to 5.0 min (240-point k-mesh for the non-self-consistent bands) on 8 vCPUs (Intel Xeon), summing to 10 min.", "Together these used 88 vCPU-minutes."]}}